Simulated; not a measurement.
{"formula": "Ba2LaFeO6", "space_group": "Fm-3m", "property": "electric field gradients and quadrupole couplings", "method": {"name": "r²SCAN+U (U = 2.5 eV on Fe)", "program": "dft", "known_error": "In our tests on 74 crystals, none a known magnet or with a U, 83 quadrupole couplings lay typically 10% from the measured ones, but small ones can be far off, and in four salts with nearly degenerate d orbitals Fe's Mössbauer splittings were mostly 1.6 to 3 times too large."}, "notes": ["The gradients are for atoms at rest. Vzz is the tensor's principal value of largest size. A coupling is the size of eQVzz/h, for the isotope's tabulated quadrupole moment Q (Stone, IAEA, INDC(NDS)-0833, 2021).", "The gradients are those of the magnetic state, whose order, uneven filling of the orbitals or slight distortion can give a site a gradient or an asymmetry that the structure's symmetry forbids. Where it makes a site's atoms differ, the largest is given. An NQR line leaves out the hyperfine field of that order, which would split it.", "The remaining notes are on the crystal's structure and ground state.", "In our tests on oxides, the gap in r²SCAN with a U missed measured ones by 0.5 eV on average, and was about as often too wide as too narrow.", "r²SCAN+U can choose the wrong magnetic order, or give one to a crystal that really has none."], "caution": "The crystal's structure or ground state is in some doubt; see the notes after the results.", "values": {"sites": {"Ba": {"Vzz_1e21_V_per_m2": 0.017, "asymmetry": 0.0, "isotope": "137Ba", "quadrupole_coupling_size_MHz": 0.097, "highest_NQR_line_MHz": 0.048}, "La": {"Vzz_1e21_V_per_m2": -0.04, "asymmetry": 0.0, "isotope": "139La", "quadrupole_coupling_size_MHz": 0.197, "highest_NQR_line_MHz": 0.042}, "Fe": {"Vzz_1e21_V_per_m2": -0.025, "asymmetry": 0.0}, "O": {"Vzz_1e21_V_per_m2": 9.0, "asymmetry": 0.0, "Vzz_axis": "along ⟨100⟩ (towards a neighbouring Fe)", "isotope": "17O", "quadrupole_coupling_size_MHz": 5.57, "highest_NQR_line_MHz": 1.67}}}, "structure": {"cell": {"a": 8.406}, "sites": [["Ba", "8c", 0.25, 0.25, 0.25], ["La", "4a", 0, 0, 0], ["Fe", "4b", 0.5, 0.5, 0.5], ["O", "24e", 0.2767, 0, 0]], "relaxed_in": "r²SCAN+U (U = 2.5 eV on Fe)", "starting_structure": "a calculated one from the Alexandria database"}, "ground_state": {"method": "r²SCAN+U", "program": "dft", "energy_above_hull_meV_per_atom": 39, "magnetic_order": "antiferromagnetic"}, "notes_on_the_results": {"notes": ["Among the atoms of O, Vzz lies along 3 different directions.", "By Löwdin's projections, O's p orbital along the axis of Vzz holds 1.48 electrons, and the two across it 1.72 each on average. These counts move charge from anions to cations, so they compare only between sites with like neighbours, and to about 0.03 electron. In our tests such counts followed large changes of a gradient, but not always those of about 10%.", "The remaining notes are on the crystal's structure and ground state.", "In rougher runs, whose k-points may differ, another magnetic order has nearly the lowest one's energy, and a gap in r²SCAN+U that is about 0.5 eV narrower."]}, "run_times": {"this_property": ["r²SCAN+U single point with electric field gradients (20 atoms, 256 k-points, spin-polarised): 25 s on 16 vCPUs (AMD EPYC).", "r²SCAN+U single point (20 atoms, 256 k-points, spin-polarised): 32 s on 16 vCPUs (AMD EPYC).", "Together these used 15 vCPU-minutes."]}}